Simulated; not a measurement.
{"formula": "C12H12BrPS", "space_group": "P-1", "property": "effective masses", "method": {"name": "r²SCAN+rVV10 without spin–orbit coupling or phonons, as the bare bands' conductivity masses, averaged over each edge's carriers at 300 K", "program": "The DFT code and BoltzTraP2 26.3.1"}, "notes": ["A carrier's mass is the harmonic mean over directions.", "The distance to the next band is the least at one k-point, among the states within 0.1 eV of the edge.", "A density-of-states mass gives the effective density of states at 300 K, and can lie under the conductivity mass where a band isn't parabolic.", "Values are capped at 50 mₑ. A heavier mass is only rough, and the interpolation's noise can make it far too light.", "Coordinates of k are in the reciprocal axes of the conventional cell.", "The remaining notes are on the crystal's structure and ground state.", "In a crystal of molecules, the gap in r²SCAN+rVV10 was typically 35 to 45% narrower than by G₀W₀ in our tests."], "values": {"electron_mass_mₑ": 7.0, "electron_masses_by_direction_mₑ": {"at 11° from the normal to the bc plane": 3.2, "at 2° from b": 9.6, "at 2° from the normal to the ab plane": "over 50"}, "electron_density_of_states_mass_mₑ": 5.6, "effective_density_of_conduction_states_at_300_K_per_cm3": 3.3e+20, "conduction_bottom_at": "Γ", "distance_to_the_next_conduction_band_eV": 0.15, "hole_mass_mₑ": 8.2, "hole_masses_by_direction_mₑ": {"at 11° from a": 5.1, "at 6° from [01−1]": 8.8, "at 27° from the normal to the ac plane": 17}, "hole_density_of_states_mass_mₑ": 7.3, "effective_density_of_valence_states_at_300_K_per_cm3": 4.9e+20, "valence_top_at": "zone-boundary point k = (0, 0, 0.5)", "distance_to_the_next_valence_band_eV": 0.0}, "structure": {"cell": {"a": 7.362, "b": 7.484, "c": 11.861, "alpha": 94.87, "beta": 98.17, "gamma": 110.43}, "sites": [["C", "2i", 0.0181, 0.2274, -0.0174], ["C", "2i", 0.0589, 0.6967, 0.933], ["C", "2i", 0.0653, 0.4236, 0.1641], ["C", "2i", 0.1538, 0.7823, 0.5369], ["C", "2i", 0.22, 0.2716, -0.005], ["C", "2i", 0.2381, 0.0704, 0.3694], ["C", "2i", 0.258, 0.7578, 0.4416], ["C", "2i", 0.2688, 0.4683, 0.1764], ["C", "2i", 0.3033, 0.904, 0.3608], ["C", "2i", 0.3186, 0.6096, 0.4205], ["C", "2i", 0.3459, 0.3922, 0.0919], ["C", "2i", 0.404, 0.8617, 0.2829], ["H", "2i", 0.0046, 0.4843, 0.2289], ["H", "2i", 0.0043, 0.7719, 0.5014], ["H", "2i", 0.0796, 0.8664, 0.0931], ["H", "2i", 0.077, 0.0193, 0.3455], ["H", "2i", 0.1457, 0.6725, 0.5928], ["H", "2i", 0.2776, 0.1456, 0.4576], ["H", "2i", 0.2162, 0.7276, 0.9444], ["H", "2i", 0.2273, 0.9248, 0.5884], ["H", "2i", 0.2794, 0.2131, 0.9288], ["H", "2i", 0.3018, 0.4942, 0.4722], ["H", "2i", 0.3022, 0.1719, 0.3122], ["H", "2i", 0.504, 0.4282, 0.103], ["P", "2i", 0.4358, 0.6355, 0.298], ["S", "2i", 0.2923, 0.3541, 0.6858], ["Br", "2i", 0.5031, 1.0066, 0.1696]], "relaxed_in": "r²SCAN+rVV10", "starting_structure": "a measured one from the Crystallography Open Database"}, "ground_state": {"method": "r²SCAN+rVV10", "program": "dft", "energy_above_hull_meV_per_atom": 179, "magnetic_order": "none"}, "notes_on_the_results": {"notes": ["Electrons, whose edge lies at Γ: 3.25 mₑ at 11° from the normal to the bc plane, 9.56 at 2° from b and 62 at 2° from the normal to the ab plane, with a harmonic mean of 7.00. Their density-of-states mass, with all bands and valleys, is 5.59 mₑ. At the edge's own wavevector, the next band lies 0.37 eV higher. Among the states within 0.1 eV of the edge, that vertical distance falls to about 0.15 eV.", "The remaining notes are on the crystal's structure and ground state.", "Its volume ends 6% smaller than in the measured structure from which it began. The calculation leaves out thermal and zero-point expansion."], "on_the_method": {"known_error": "We have no test on crystals of molecules or on bands as narrow as its electrons' and holes', whose masses depend strongly on the functional, and whose real carriers often hop as small polarons."}}, "run_times": {"this_property": ["r²SCAN+rVV10 single point with band energies, 6 runs (54 atoms, 18 k-points): from 10 s (bands at 1 k-point) to 1.9 min (bands at 320 k-points) on 16 vCPUs (Intel Xeon), summing to 5.0 min.", "BoltzTraP2, band interpolation and Boltzmann transport (54 atoms, 7 bands, 316 irreducible k-points): 4 s on 4 vCPUs (AMD EPYC).", "Together these used 81 vCPU-minutes."]}}